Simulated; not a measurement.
{"formula": "CaMg30VO32", "space_group": "P4/mmm", "property": "effective masses", "method": {"name": "r²SCAN+U without spin–orbit coupling or phonons, as the bare bands' conductivity masses, averaged over each edge's carriers at 300 K", "program": "The DFT code and BoltzTraP2 26.3.1"}, "notes": ["A carrier's mass is the harmonic mean over directions.", "The distance to the next band is the least at one k-point, among the states within 0.1 eV of the edge.", "A density-of-states mass is that of one band with both spins which would hold as many carriers.", "The moments are held in their order, which a real crystal may have lost at 300 K. Another order, even of nearly the same energy, can halve or double a heavy mass.", "Values are capped at 50 mₑ. A heavier mass is only rough, and the interpolation's noise can make it far too light.", "The calculated cell is nearly 32 copies of a smaller one. That folds the bands, so the next band can be the same one, brought from another wavevector.", "These masses can depend strongly on the U, and with the same U two codes differed by a quarter in one of our tests. Real carriers in such a crystal may hop as small polarons, which are left out.", "The remaining notes are on the crystal's structure and ground state.", "In our tests on oxides, the gap in r²SCAN with a U missed measured ones by 0.5 eV on average, and was about as often too wide as too narrow.", "r²SCAN+U can choose the wrong magnetic order, or give one to a crystal that really has none."], "caution": "Some of these results are doubtful; see the notes after them.", "structure": {"cell": {"a": 8.466, "c": 8.464}, "sites": [["Ca", "1a", 0, 0, 0], ["Mg", "1b", 0, 0, 0.5], ["Mg", "1d", 0.5, 0.5, 0.5], ["Mg", "2e", 0, 0.5, 0.5], ["Mg", "2f", 0, 0.5, 0], ["Mg", "4j", 0.2526, 0.2526, 0], ["Mg", "4k", 0.2503, 0.2503, 0.5], ["Mg", "8s", 0.2531, 0, 0.253], ["Mg", "8t", 0.2498, 0.5, 0.2507], ["V", "1c", 0.5, 0.5, 0], ["O", "2g", 0, 0, 0.2627], ["O", "2h", 0.5, 0.5, 0.2546], ["O", "4i", 0, 0.5, 0.2527], ["O", "4l", 0.2623, 0, 0], ["O", "4m", 0.252, 0, 0.5], ["O", "4n", 0.2473, 0.5, 0], ["O", "4o", 0.2502, 0.5, 0.5], ["O", "8r", 0.2501, 0.2501, 0.2498]], "relaxed_in": "r²SCAN+U (U = 1 eV on V)", "starting_structure": "a calculated one from the Materials Project"}, "values": {"electron_mass_mₑ": 0.37, "electron_density_of_states_mass_mₑ": 0.26, "effective_density_of_conduction_states_at_300_K_per_cm3": 3.3e+18, "distance_to_the_next_conduction_band_of_its_spin_eV": 1.56, "distance_to_the_conduction_bottom_of_the_other_spin_eV": 0.05, "hole_mass_mₑ": "over 50", "hole_masses_by_direction_mₑ": {"in the ab plane": "over 50", "along c": "over 50"}, "hole_density_of_states_mass_mₑ": 20, "effective_density_of_valence_states_at_300_K_per_cm3": 2.2e+21, "distance_to_the_next_valence_band_of_its_spin_eV": 0.0, "distance_to_the_valence_top_of_the_other_spin_eV": "over 3"}, "ground_state": {"method": "r²SCAN+U", "program": "dft", "energy_above_hull_meV_per_atom": 20, "magnetic_order": "ferromagnetic", "kind_of_order_is_decided_in_this_method": false}, "notes_on_the_results": {"notes": ["Holes: 180 mₑ in the ab plane and 420 along c, with a harmonic mean of 220. Their density-of-states mass, that of one band with both spins which would hold as many carriers as all their valleys do, is 19.6 mₑ. At the edge's own wavevector, the next band of its spin lies 0.02 eV lower. Among the states within 0.1 eV of the edge, that vertical distance falls to zero. The other spin's edge lies about 3.04 eV lower.", "The remaining notes are on the crystal's structure and ground state.", "The lowest calculated mixture of competing phases rests on the fitted energy of V, with which that metal's compounds are usually off by 0.1 eV for each of its atoms, and seldom by over 0.3. Alloys and other metal-rich compounds of V are left out in r²SCAN+U, and one of them might lower the mixture.", "The magnetic order is undecided, since the lowest states are too close to rank with confidence. The spins lie 8.5 Å or more apart and hardly couple, so they would be paramagnetic at all but the lowest temperatures."], "on_the_method": {"known_error": "We have no test on magnets or on bands as narrow as its holes', whose masses depend strongly on the functional and the U, and whose real carriers often hop as small polarons."}}, "run_times": {"this_property": ["r²SCAN+U single point with band energies, 5 runs (64 atoms, 128 k-points, spin-polarised): from 36 s (bands at 18 k-points) to 5.1 min (bands at 320 k-points) on 16 vCPUs, summing to 15 min.", "BoltzTraP2, band interpolation and Boltzmann transport (64 atoms, 5 bands, 93 irreducible k-points): 3 s on 4 vCPUs (AMD EPYC).", "Together these used 3.9 vCPU-hours."]}}